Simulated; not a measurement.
{"formula": "TbB4", "space_group": "P4/mbm", "property": "the elastic constants, and the bulk, shear and Young's moduli", "method": {"name": "small strains, starting from the crystal as relaxed in BLYP", "program": "our DFT code", "run_in": "BLYP", "as_run": ["Our DFT code strained the relaxed crystal, in BLYP."], "in_general": "The cell is strained slightly along each independent direction, its atoms are relaxed, and the elastic constants are read from the stresses, in the ground state's own method and magnetic order. The moduli are Hill's means for a dense polycrystal at 0 K. They say how a perfect crystal gives at first, and nothing of when it yields or breaks. Our DFT code, VASP or ABINIT gives the forces and stresses, and our own scripts fit the constants to them. Outside our DFT code they also relax the atoms, and they correct VASP's stress for its cutoff.", "caveats": ["Our PAW files hold the 4f electrons of Tb in the core, as those of a trivalent ion, so its 4f moments and levels are left out unless a method treats that shell by name."]}, "notes": ["Our DFT code strained the relaxed crystal, in BLYP."], "values": {"bulk_modulus_in_GPa": 170, "shear_modulus_in_GPa": 135, "Young's_modulus_in_GPa": 320}, "structure": {"cell": {"a": 7.165, "c": 4.076}, "sites": [["Tb", "4g", 0.1803, 0.6803, 0], ["B", "4e", 0, 0, 0.2032], ["B", "4h", 0.4125, 0.9125, 0.5], ["B", "8j", 0.0384, 0.1754, 0.5]], "relaxed_in": "BLYP", "starting_structure": "a measured one from the Crystallography Open Database"}, "notes_on_the_results": {"notes": ["Elastic constants in GPa (atoms relaxed under strains of about 2%, x along a and y in the plane of a and b): C₁₁ = 419, C₁₂ = 73.3, C₁₃ = 35.4, C₃₃ = 407, C₄₄ = 102, C₆₆ = 128.", "A polycrystal, by Hill's mean: bulk modulus 170 GPa, shear modulus 135 GPa, Young's modulus 320 GPa, Poisson's ratio 0.19."]}, "run_times": {"this_calculation": ["Our DFT code, BLYP relaxation in a fixed cell for the elastic constants, 4 runs (20 atoms, 1,700 k-points): from 37 s (6 steps) to 3.9 min (5 steps) on 16 vCPUs, summing to 11 min."]}}